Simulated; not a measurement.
{"formula": "K2Te", "space_group": "Fm-3m", "property": "phonon spectrum", "method": {"name": "harmonic phonons by finite displacements in r²SCAN+rVV10", "program": "The DFT code for the forces and phonopy 4.13 for the interpolation, with our own scripts for the force constants and sums", "known_error": "In our tests of r²SCAN on insulators without moments, the highest optical frequency at Γ, without any longitudinal shift, was typically 1.3% from the measured one (91 crystals) and the entropy at 298 K 1.2% (62), with nine in ten within about 6 and 4%, but one soft polar mode was 30% too low."}, "notes": ["The force constants are from frozen waves at 8 distinct wavevectors, on a superlattice that is at least 22 Å across.", "The LO–TO splitting is from Born charges and ε∞ found by perturbation theory with r²SCAN.", "The optical frequencies at Γ are without the shift of the longitudinal modes.", "The sums over the modes are given whether or not the crystal survives to each temperature, and leave out anharmonicity and thermal expansion.", "An instability between the calculated wavevectors could be missed, as could a weak one to a uniform strain.", "The Debye temperature is that of a Debye spectrum with the same mean frequency, and can lie far from the usual one, which rests on the sound waves.", "The dispersion's lines are in the reciprocal axes of the conventional cell, and run from Γ up to the wave that doubles the primitive cell. A point with * is interpolated, which is least sure for the lowest branches, and can make a real mode imaginary. At ζ = 0 the longitudinal modes have their shift for that direction.", "The values leave out spin–orbit coupling.", "The remaining notes are on the crystal's structure and ground state.", "The gap in r²SCAN+rVV10 is typically 20 to 30% too narrow, by our tests.", "With spin–orbit coupling a gap in r²SCAN+rVV10 is usually too narrow, so it needn't be nearer the real one than the gap without."], "values": {"has_imaginary_modes": false, "highest_frequency_cm-1": 144, "optical_frequencies_at_gamma_cm-1": [112, 112, 112, 115, 115, 115], "highest_longitudinal_frequency_at_gamma_cm-1": 144, "frequencies_at_zone_boundary_cm-1": {"L": [39, 39, 85, 104, 104, 109, 117, 117, 121], "X": [57, 57, 78, 83, 83, 84, 128, 128, 142]}, "dispersion_cm-1": {"(ζ, 0, 0)": {"ζ = 0": [0, 0, 0, 112, 112, 115, 115, 115, 144], "ζ = 1/4*": [17, 17, 31, 106, 106, 110, 119, 119, 144], "ζ = 1/2": [34, 34, 58, 98, 99, 99, 123, 123, 143], "ζ = 3/4*": [49, 49, 77, 85, 90, 90, 127, 127, 143], "ζ = 1": [57, 57, 78, 83, 83, 84, 128, 128, 142]}, "(ζ, ζ, 0)": {"ζ = 0": [0, 0, 0, 112, 112, 115, 115, 115, 144], "ζ = 1/4*": [24, 24, 43, 102, 110, 114, 116, 118, 140], "ζ = 1/2": [42, 50, 72, 91, 100, 111, 118, 119, 133], "ζ = 3/4*": [53, 70, 70, 82, 89, 97, 123, 126, 137], "ζ = 1": [57, 57, 78, 83, 83, 84, 128, 128, 142]}, "(ζ, ζ, ζ)": {"ζ = 0": [0, 0, 0, 112, 112, 115, 115, 115, 144], "ζ = 1/8*": [14, 14, 27, 110, 110, 114, 116, 116, 142], "ζ = 1/4": [27, 27, 53, 108, 108, 111, 116, 116, 136], "ζ = 3/8*": [36, 36, 74, 105, 105, 109, 117, 117, 128], "ζ = 1/2": [39, 39, 85, 104, 104, 109, 117, 117, 121]}}, "density_of_states": {"bin_width_cm-1": 10, "percent_of_modes": [0, 1, 2, 4, 8, 7, 4, 7, 9, 11, 11, 13, 13, 9, 2]}, "mean_frequency_cm-1": 92, "mean_frequency_by_element_cm-1": {"K": 104, "Te": 70}, "debye_temperature_of_the_mean_frequency_K": 177, "widest_gap_cm-1": 0, "zero_point_energy_meV_per_atom": 17.2, "vibrational_free_energy_meV_per_atom": {"50 K": 16, "100 K": 7, "200 K": -24, "298 K": -68, "600 K": -246, "1000 K": -542}, "vibrational_entropy_J_per_K_mol_atoms": {"50 K": 9.1, "100 K": 21.7, "200 K": 37.6, "298 K": 47.3, "600 K": 64.6, "1000 K": 77.3}, "isochoric_heat_capacity_J_per_K_mol_atoms": {"50 K": 14.3, "100 K": 21.3, "200 K": 23.9, "298 K": 24.5, "600 K": 24.8, "1000 K": 24.9}, "isochoric_specific_heat_at_298_K_J_per_g_K": 0.357, "mean_on_site_force_constant_N_per_m": {"K": 26, "Te": 43}, "rms_displacement_along_one_axis_at_298_K_Å": {"K": 0.172, "Te": 0.152}, "rms_displacement_along_one_axis_at_0_K_Å": {"K": 0.069, "Te": 0.048}}, "structure": {"cell": {"a": 8.12}, "sites": [["K", "8c", 0.25, 0.25, 0.25], ["Te", "4a", 0, 0, 0]], "relaxed_in": "r²SCAN+rVV10", "starting_structure": "a measured one from the Crystallography Open Database"}, "ground_state": {"method": "r²SCAN+rVV10", "program": "dft", "energy_above_hull_meV_per_atom": 0, "magnetic_order": "none"}, "notes_on_the_results": {"notes": ["The zone's boundary is listed only where a wave doubles the cell. The softest mode there has 73% of its kinetic energy on Te and 27% on K, and moves the atoms mostly across the wavevector. Te moves furthest.", "The spectrum has no gap wider than 6 cm⁻¹."]}, "run_times": {"this_property": ["r²SCAN+rVV10 single point, 6 runs: from 8 s (3 atoms, 256 k-points) to 29 s (6 atoms, 128 k-points) on 4 vCPUs (AMD EPYC), summing to 1.9 min.", "r²SCAN+rVV10 single point, 9 runs (12 atoms, 64 k-points): 13 to 16 s each on 16 vCPUs (AMD EPYC), summing to 2.2 min.", "r²SCAN DFPT permittivity and Born charges with their ground state (3 atoms, 5×5×5 k-mesh, further k-points of its own for the field's response): 7 s on 4 vCPUs (AMD EPYC).", "phonopy, phonon spectrum and thermal properties from given force constants (3 atoms): 2 s on 4 vCPUs (AMD EPYC).", "phonopy, phonon density of states from given force constants (3 atoms): 3 s on 4 vCPUs (AMD EPYC).", "phonopy, phonon dispersion from given force constants (3 atoms): 2 s on 4 vCPUs (AMD EPYC).", "Together these used 44 vCPU-minutes."]}}